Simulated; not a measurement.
{"formula": "Sc5Co4Rh", "space_group": "P4/mmm", "property": "Bader charges", "method": {"name": "r²SCAN, with Bader's analysis of the density", "program": "our DFT code", "known_error": "In our tests on over 100 crystals, our DFT code's and VASP's mean charges of an element differed by 0.01 e in the median, and by about 0.3 e at most, in perchlorates, where our DFT code's match a calculation with all the electrons."}, "notes": ["Sites are numbered by element in the order of the structure's list, and are given only where an element's atoms differ by 0.05 e or more.", "A Bader charge is not an oxidation state: in a salt it's usually smaller, and in an alloy it also counts how the atoms share the space.", "Our own script averages the atoms' charges, and gives any maximum of the density on a bond between two like atoms of a non-metal or metalloid to those atoms.", "Electrons between the atoms, as in an electride, count as an atom's unless the density has a maximum there.", "The remaining notes are on the crystal's structure and ground state.", "r²SCAN puts the magnetic metals Cr, Fe and Co too low in energy beside many of their compounds, so one that has been made can seem unstable, most of all where that element is among its competing phases.", "r²SCAN can give a metal moments that are too large, or that the real one lacks, and can choose the wrong order."], "caution": "The crystal's structure or ground state is in some doubt; see the notes after the results.", "structure": {"cell": {"a": 3.173, "c": 15.578}, "sites": [["Sc", "1a", 0, 0, 0], ["Sc", "2g", 0, 0, 0.1981], ["Sc", "2g", 0, 0, 0.3958], ["Co", "2h", 0.5, 0.5, 0.099], ["Co", "2h", 0.5, 0.5, 0.2972], ["Rh", "1d", 0.5, 0.5, 0.5]], "relaxed_in": "r²SCAN", "starting_structure": "a calculated one from the Alexandria database"}, "values": {"mean_charges_e": {"Sc": 1.45, "Co": -1.41, "Rh": -1.62}, "charges_of_unlike_sites_e": {"Sc1": 1.43, "Sc2": 1.43, "Sc3": 1.49}, "mean_basin_volumes_Å3": {"Sc": 10.6, "Co": 20.2, "Rh": 23.1}}, "ground_state": {"method": "r²SCAN", "program": "our DFT code", "energy_above_hull_meV_per_atom": 1, "magnetic_order": "antiferromagnetic"}, "notes_on_the_results": {"notes": ["The remaining notes are on the crystal's structure and ground state.", "Against the structure on which the magnetic orders were first compared, the lowest one's relaxation strains the crystal by up to 1.6%."]}, "run_times": {"this_property": ["Our DFT code, r²SCAN single point with Bader charges (10 atoms, 576 k-points, spin-polarised): 45 s on 16 vCPUs (AMD EPYC)."]}}